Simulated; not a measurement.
{"formula": "LiYbW2O8", "space_group": "P2/c", "property": "a calculation that gave no result", "of": "the electronic and static permittivities, Born charges and optical vibrations at Γ", "method": {"name": "the dielectric response, starting from the crystal as relaxed in HSE06", "program": "our DFT code", "in_general": "Perturbation theory gives the electronic permittivity and, except in most magnets, the Born charges. Where it can't take the ground state's functional, another stands in. Harmonic vibrations give the ions' part. Against measurements, r²SCAN's electronic permittivity was typically 5% off (HSE06's 2%), at worst 31% high or 66% low, and the top frequency 3%. Across 120 crystals, r²SCAN's static permittivity was typically 4% off below 20, and 21% above. Our DFT code gives the electrons' response and force constants. A repeat uses VASP. Our own scripts take slopes where runs give only forces or Berry phases, impose symmetry and sum rules, find the modes, and apply Gonze and Lee's formulas."}, "notes": ["Its times may leave out other runs that it had begun."], "structure": {"cell": {"a": 4.954, "b": 5.927, "c": 10.867, "beta": 114.94}, "sites": [["Li", "2e", 0, 0.2466, 0.25], ["Yb", "2f", 0.5, 0.822, 0.25], ["W", "4g", 0.2654, 0.3233, 0.0157], ["O", "4g", 0.1573, 0.3939, 0.5976], ["O", "4g", 0.2291, 0.1315, 0.1328], ["O", "4g", 0.2815, 0.1426, 0.8883], ["O", "4g", 0.3455, 0.4067, 0.3897]], "relaxed_in": "HSE06", "starting_structure": "a calculated one from the Materials Project"}, "notes_on_the_results": {"notes": ["The electrons, or their response, did not reach self-consistency."]}, "run_times": {"this_calculation": ["Our DFT code, HSE06 single point (48 atoms, 16 k-points, spin-polarised): 5.0 h on 16 vCPUs (Intel Xeon).", "Our DFT code, HSE06 DFPT permittivity and Born charges with their ground state, with its SCF unconverged (48 atoms, 16 k-points, spin-polarised): 3.6 min on 32 vCPUs (AMD EPYC).", "Our DFT code, HSE06 DFPT permittivity and Born charges with their ground state, stopped by an error (48 atoms, 16 k-points, spin-polarised): 3.0 h on 32 vCPUs (Intel Xeon).", "Together these used 177 vCPU-hours."]}}